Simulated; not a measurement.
{"defect": "interstitial O", "place": "1.9 Å from the electrode's outer plane at interface 1", "stack": "amorphous ZrO₂ between TiN(001) electrodes with 5.2 more O per nm²", "series": ["Interstitial O, in a stack of amorphous ZrO₂ between TiN(001) electrodes with 5.2 more O per nm², by its depth", "Interstitial O at the interface, for amorphous ZrO₂ between electrodes, by the electrode", "Interstitials at interface 1, in a stack of amorphous ZrO₂ between TiN(001) electrodes with 5.2 more O per nm², by the element"], "model": "The clean cell has 298 atoms and an area of 116 Å², with sides of 10.8 and 10.8 Å. It repeats the electrode and the oxide with no vacuum, so it's a shorted capacitor with two interfaces, whose outer planes of metal are 19.7 Å apart. The electrode is 5 atomic planes of rock-salt TiN(001). It has r²SCAN's lattice. The oxide has 6 O atoms beyond its formula for each interface. So thin a glass lies partly in layers along the electrodes. The learned potential PET-MAD melted the oxide and cooled it over 19 ps to its bulk's density, with springs that kept the electrode whole and the layers from mixing. r²SCAN took the lowest of 3 such stacks, tried 28 local disturbances on it (none of the last round lowered it by over 0.06 eV), and relaxed its atoms and period. It is one model, and a real interface has many structures. A barrier comes from a straight line through the oxide's inner potentials, extended towards the metal, though in a glass they can bend. ", "method": "Plane-wave PAW DFT, with waves that fade out about a cutoff of 510 eV and end at 561, a shifted 2×2×1 k-mesh and 0.2 eV of Gaussian smearing, extrapolated to none. The meta-GGA r²SCAN relaxed all the atoms. The screened hybrid HSE06, the meta-GGA LAK and the GGA PBEsol are single points on its structures. Each functional's last run had a search for lower electronic states, and a free spin unless a note says otherwise. A hybrid gives the oxide the widest gap of these, and is the least suited to the metal. The learned potential PET-MAD tried it in 14 voids of this region, and relaxed 29 more starts around the best. r²SCAN relaxed 5 of the resulting forms. Before r²SCAN's lowest form was chosen, another learned potential relaxed 64 distortions of the best so far, and r²SCAN relaxed 1 of the new forms that it gave. The lattice is the clean stack's. Every formation energy includes r²SCAN's step to a 4×4×1 mesh, which is −0.05 eV. The oxide's band edges are its bulk's in the same functional, lined up by the potential at its inner atoms. A glass's lie in the tails of its bands. The cell is neutral, so any charge on the defect comes from the electrodes, whose Fermi level sets it. Every value is for this cell's 8.6 × 10¹³ defects per cm², with no correction to a lone defect. Inside the oxide that density favours smaller charges, lowers a positive defect's levels and raises a negative one's. No value has vibrations or temperature.", "known_errors": "Against 10 measured barriers for electrons, in stacks with stoichiometric interfaces, HSE06 was 1.34 eV off on average (42% of their size), mostly too low. That failed our check, as it did no better between like cases than predicting no change. Against 8 measured barriers for electrons, in stacks with oxidised interfaces, HSE06 was 0.80 eV off on average (25% of their size), mostly too low. That failed our check, as it did no better between like cases than predicting no change. A defect's shift of the barrier had the measured sign in 9 of 9 cases in HSE06, as a median over sites, though 7 of those medians were under 0.1 eV. No formation energy or size of a shift was checked. Where this model's barriers differ from a real gate's, a defect inside the oxide can take another charge there, and its energy differs by about its charge times that. In r²SCAN, doubling the cell's area (at one k-point) lowered the formation energies of charged defects inside the oxide by 0.07 to 0.21 eV in HfO₂ (four cases, averaging 3.5% of their mean size) and by 0.4 to 0.5 eV in SiO₂ (three, 23%). It moved two in amorphous Al₂O₃ by −0.1 and +0.7 eV, the second of which had rebuilt the small cell's glass, and two at an interface by up to 0.06 eV. A harder search, from other random starts, agreed within 0.02 eV in 22 of 23 sampled cases, and lowered one O vacancy in a glass by 1.4 eV (23%). Both used only PET-MAD. Further starts from another learned potential lowered 5 of 50 cases by over 0.1 eV, by a median of 0.4 eV (19%) and up to 4.8, and the method says whether this case had those. No search annealed, so a lower form can still be missed, above all in a glass.", "conventions": "A formation energy exchanges atoms with O₂ molecules. Edges and peaks count from the Fermi level, and the near atoms' places from the defect, with z rising through the oxide from interface 1 to 2. The barrier runs from the Fermi level to the oxide's conduction edge. The bands' shift fades towards a far electrode because the two are shorted. The barrier's shift follows that of the bands back to the nearer interface, and a positive one raises the electrode's effective work function. A peak is one in the density of Kohn–Sham states on the oxide's atoms near the defect, between −5 and +2.8 eV, and isn't a charge transition level. An orbital of both spins that lay wholly on those atoms would count as two states.", "formation_energy_eV": {"HSE06": -1.13, "LAK": -0.98, "r²SCAN": -1.15, "PBEsol": -1.02}, "electron_barrier_of_the_clean_interface_eV": {"HSE06": 2.13, "LAK": 1.77, "r²SCAN": 1.78, "PBEsol": 1.55}, "shift_of_that_barrier_eV": {"HSE06": 0.06, "LAK": 0.08, "r²SCAN": 0.07, "PBEsol": 0.07}, "agreement_of_the_functionals": {"formation_energy": "the same sign in all, with a spread of 0.17 eV, or 16% of its mean size", "shift_of_the_barrier": "the same sign in all, with a spread of 0.02 eV, or 29% of its mean size"}, "relaxed_structure": {"r²SCAN": {"bonds_angstrom": {"O299": {"Ti110": 1.99, "Ti123": 2.0, "Zr231": 2.2, "Zr266": 2.67}}, "new_bonds_between_host_atoms_angstrom": {"Ti116–O262": 1.99, "O167–Zr175": 2.42, "O234–Zr275": 2.35}, "broken_bonds_angstrom": {"N80–Ti110": 3.14, "N82–Ti116": 2.8, "Ti128–O167": 3.15, "Zr162–O198": 3.02, "Zr231–O262": 3.12, "Zr275–O289": 2.84}, "largest_move_of_a_host_atom_angstrom": {"within 5 Å": 1.25, "beyond": 0.32}, "near_atoms_angstrom": {"O299": [0.0, 0.0, 0.0], "Ti110": [-0.86, -1.51, -0.97], "Ti123": [0.71, 0.9, -1.63], "Zr231": [1.61, -0.63, 1.36], "O262": [1.29, 2.02, -0.26], "N120": [-1.32, 0.52, -2.02], "O209": [0.47, -2.47, 0.03], "O190": [-0.12, -1.21, 2.21], "O167": [-1.96, -1.68, 0.41], "Zr266": [-1.9, -0.17, 1.87], "N105": [1.31, -1.13, -2.04], "O292": [1.42, 1.25, 2.08], "Zr275": [0.28, 2.91, 1.35], "O288": [-1.63, 2.79, 0.09], "O163": [-1.29, 1.82, 2.34], "O229": [3.32, -0.61, -0.03], "O154": [-3.46, 0.37, 0.12]}}}, "other_minima_without_the_electronic_search": {"r²SCAN": [{"eV_higher": 0.11, "bonded_to": "two Ti and one Zr"}, {"eV_higher": 0.33, "bonded_to": "two Ti and two Zr"}, {"eV_higher": 0.53, "bonded_to": "two Ti and two Zr"}, {"eV_higher": 0.57, "bonded_to": "two Ti and one Zr"}, {"eV_higher": 1.06, "bonded_to": "two Ti and one N"}]}, "electrons": {"HSE06": {"oxide_edges_nearest_the_defect_in_the_clean_stack_eV": {"valence": -2.93, "conduction": 2.13}, "those_edges_as_the_layer_of_defects_shifts_them_eV": {"valence": -2.82, "conduction": 2.25}, "peaks_that_it_adds_in_that_gap": "none found", "bader_electrons_gained_by_the_electrode": -0.94, "bader_charges": {"O299": -1.25, "Ti110": 2.26, "Ti123": 2.19, "Zr231": 2.73, "Zr266": 2.72}, "their_changes_from_the_clean_stack": {"Ti110": 0.07, "Ti123": 0.07, "Zr231": 0.01, "Zr266": 0.0}, "spin_on_the_near_atoms_muB": 0.0, "shift_of_the_oxide's_bands_eV_by_distance_from_that_interface": {"5 Å": 0.12, "7 Å": 0.05, "10 Å": 0.04, "13 Å": 0.04, "16 Å": 0.05}}, "LAK": {"oxide_edges_nearest_the_defect_in_the_clean_stack_eV": {"valence": -2.32, "conduction": 1.77}, "those_edges_as_the_layer_of_defects_shifts_them_eV": {"valence": -2.21, "conduction": 1.89}, "peaks_that_it_adds_in_that_gap": "none found", "bader_electrons_gained_by_the_electrode": -0.94, "bader_charges": {"O299": -1.24, "Ti110": 2.23, "Ti123": 2.17, "Zr231": 2.72, "Zr266": 2.7}, "their_changes_from_the_clean_stack": {"Ti110": 0.06, "Ti123": 0.05, "Zr231": 0.01, "Zr266": -0.01}, "spin_on_the_near_atoms_muB": 0.0, "shift_of_the_oxide's_bands_eV_by_distance_from_that_interface": {"5 Å": 0.12, "7 Å": 0.06, "10 Å": 0.05, "13 Å": 0.04, "16 Å": 0.04}}, "r²SCAN": {"oxide_edges_nearest_the_defect_in_the_clean_stack_eV": {"valence": -2.21, "conduction": 1.78}, "those_edges_as_the_layer_of_defects_shifts_them_eV": {"valence": -2.1, "conduction": 1.9}, "peaks_that_it_adds_in_that_gap": "none found", "bader_electrons_gained_by_the_electrode": -0.91, "bader_charges": {"O299": -1.22, "Ti110": 2.18, "Ti123": 2.11, "Zr231": 2.69, "Zr266": 2.67}, "their_changes_from_the_clean_stack": {"Ti110": 0.06, "Ti123": 0.05, "Zr231": 0.01, "Zr266": 0.0}, "spin_on_the_near_atoms_muB": 0.0, "shift_of_the_oxide's_bands_eV_by_distance_from_that_interface": {"5 Å": 0.12, "7 Å": 0.06, "10 Å": 0.04, "13 Å": 0.04, "16 Å": 0.04}}, "PBEsol": {"oxide_edges_nearest_the_defect_in_the_clean_stack_eV": {"valence": -1.93, "conduction": 1.55}, "those_edges_as_the_layer_of_defects_shifts_them_eV": {"valence": -1.82, "conduction": 1.66}, "peaks_that_it_adds_in_that_gap": "none found", "bader_electrons_gained_by_the_electrode": -0.87, "bader_charges": {"O299": -1.17, "Ti110": 2.08, "Ti123": 2.0, "Zr231": 2.58, "Zr266": 2.56}, "their_changes_from_the_clean_stack": {"Ti110": 0.07, "Ti123": 0.05, "Zr231": 0.01, "Zr266": 0.0}, "spin_on_the_near_atoms_muB": 0.0, "shift_of_the_oxide's_bands_eV_by_distance_from_that_interface": {"5 Å": 0.12, "7 Å": 0.06, "10 Å": 0.04, "13 Å": 0.04, "16 Å": 0.04}}}, "run_times": ["survey of an interstitial's places with the learned potential PET-MAD (299 atoms): 233 s on 16 vCPUs (AMD EPYC).", "search of the defect's forms with the learned potential PET-MAD (299 atoms): 837 s on 16 vCPUs (AMD EPYC).", "relaxation with r²SCAN, 8 runs (298 to 299 atoms): 122 to 989 s each on 16 vCPUs (AMD EPYC, Intel Xeon).", "single point with r²SCAN, 4 runs (298 to 299 atoms): 236 to 836 s each on 32 vCPUs (AMD EPYC, Intel Xeon).", "relaxations with a learned potential, and not DFT (299 atoms): 12 s on one shared H100.", "single point with HSE06, 2 runs (298 to 299 atoms): 178 to 195 s each on one H200.", "single point with LAK, 2 runs (298 to 299 atoms): 547 to 1,153 s each on 32 vCPUs (AMD EPYC).", "single point with PBEsol, 2 runs (298 to 299 atoms): 448 to 618 s each on 32 vCPUs (AMD EPYC, Intel Xeon)."]}